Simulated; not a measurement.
{"formula": "Ag2CdSnSeS3", "space_group": "Cm", "property": "band gap under pressure", "method": {"name": "r²SCAN+rVV10, from cells of slightly less and more volume with the shape and atoms relaxed, at 0 K", "program": "dft", "known_error": "In our tests of r²SCAN on nine mostly stiff crystals without moments, the gap's dE/d ln V was on average 1.0 eV from the measured one and its dE/dP 7 meV per GPa, though a soft crystal's error per GPa can be many times that."}, "notes": ["The slopes leave out spin–orbit coupling, which can change them.", "The remaining notes are on the crystal's structure and ground state.", "r²SCAN+rVV10 puts Cu's and Ag's filled d levels too high, so such a compound's gap is typically 0.6 to 1.1 eV too narrow, and can close."], "structure": {"cell": {"a": 8.213, "b": 8.09, "c": 7.253, "beta": 124.15}, "sites": [["Ag", "4b", 0, 0.2294, 0], ["Cd", "2a", 0.4847, 0, 0.4809], ["Sn", "2a", 0.9853, 0, 0.4857], ["Se", "2a", 0.3577, 0, 0.7452], ["S", "2a", 0.8602, 0, 0.718], ["S", "4b", 0.3681, 0.2611, 0.2418]], "relaxed_in": "r²SCAN+rVV10", "starting_structure": "a calculated one from the Open Quantum Materials Database"}, "values": {"gap_slope_with_pressure_meV_per_GPa": 26.1, "gap_slope_with_log_volume_eV": -1.49, "least_direct_gap_slope_with_log_volume_eV": -1.49, "hydrostatic_bulk_modulus_GPa": 57.1}, "ground_state": {"method": "r²SCAN+rVV10", "program": "dft", "energy_above_hull_meV_per_atom": 23, "band_gap_eV": 0.48, "band_gap_with_spin_orbit_eV": 0.48, "magnetic_order": "none"}, "notes_on_the_results": {"notes": ["With 2% less and more volume (steps of 0.02 in ln V), and the shape and atoms relaxed, the pressure changes by +1.18 and −1.10 GPa, which is a bulk modulus of 57.1 GPa. Each 1% of volume changes a by 0.31%, b by 0.40% and c by 0.34%, and the angles too.", "The r²SCAN+rVV10 gap changes by +32 meV when squeezed and by −28 meV when stretched, so dE/d ln V is −1.49 eV and dE/dP is 26.1 meV per GPa.", "The gap stays direct, so the least direct gap has nearly the same slope."]}, "run_times": {"this_property": ["r²SCAN+rVV10 relaxation in a fixed cell, 9 runs (8 atoms, 180 k-points): from 30 s (2 steps) to 90 s (5 steps) on 16 vCPUs, summing to 7.4 min.", "r²SCAN+rVV10 single point with band energies, 3 runs (8 atoms, 128 k-points, bands at 59 k-points): 10 to 11 s each on 16 vCPUs (AMD EPYC), summing to 31 s.", "Together these used 2.1 vCPU-hours."]}}